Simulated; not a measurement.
{"property": "hyperfine couplings of a paramagnetic defect, as ESR and ENDOR would see them", "host": "bixbyite Y₂O₃", "formula": "Y2O3", "defect": "Si on a site of Y next to Zr on a site of Y", "symbol": "Si_Y–Zr_Y", "charge": -1, "spin_S": "1/2", "lies_on": "site 1 of Y's 2 kinds (6 O at a mean 2.28 Å in the crystal) and site 2 of Y's 2 kinds (6 O at a mean 2.28 Å in the crystal)", "method": "Every coupling is calculated by DFT, and not measured, in the plane-wave PAW program VASP 6.6.1 (a patched build), with the tensors as in Szász, Hornos, Marsman and Gali (Phys. Rev. B 88, 075202). Each is under its method's name: the screened hybrid HSE06; DD-PBE0, an unscreened hybrid with a share of 1/ε∞ = 0.267 of exact exchange (with ε∞ from r²SCAN in our DFT code); the meta-GGA r²SCAN; or the GGA PBEsol. With less exact exchange a trapped carrier tends to spread further. The cell has 160 sites, on r²SCAN's lattice from our DFT code, with the Γ point alone, a cutoff of 400 eV and the PAW files O, Si_GW, Y_sv and Zr_sv_GW. The starting structure and the spin came from an earlier search over sites, shapes and spins, in r²SCAN and HSE06 in our DFT code. HSE06 relaxed it at that spin, aiming at forces under 0.05 eV/Å. Each method was then made self-consistent at that one structure and spin, from HSE06's orbitals. The contact term includes VASP's perturbative term for the core's polarisation at O, which VASP finds with a GGA's potential in every method. It leaves out the frozen core's polarisation at Si, Y and Zr. The calculation is scalar-relativistic, with no spin–orbit coupling, and so has no g shift and no orbital term. It has no vibrations either. Nuclear spins, moments and abundances are from EasySpin's table, after Stone (IAEA INDC(NDS)-0658 and 0650).", "lab_check": "For nuclei other than transition-metal guests' own, the method passed its check against 73 measured couplings of 45 centres: HSE06's median error in a coupling's size was 7%, with 65 within 30%. DD-PBE0's was 7%, r²SCAN's 10% and PBEsol's 19%. HSE06's median error in 16 measured quadrupole couplings' sizes was 8%, and 58 of 71 centres had the point group of their source's model. Signs weren't checked, and many of the measured values were read from abstracts or from others' tables. Another 8 measured centres have no finished calculation.", "known_error": "In tests in HSE06 on a few centres, the largest coupling of the atom with the most spin changed by up to 7% in a cell twice as large (5 centres, in SiC, AlN, Si₃N₄ and HfO₂), by up to 3% with a higher cutoff and finer grids (9 centres), and by under 1% when relaxed further (10). In the first two of those tests, weaker couplings changed by up to 11% and 6%. All of those were at the Γ point. For five more centres in smaller cells of InGaZnO₄, In₂O₃ and ZnO, three of them at a mean-value point, the higher cutoff and finer grids changed none by over 4%. In narrower gaps the spin reaches further, and the errors are larger: for Se⁺ in Si, in PBEsol, 512 sites on a mesh changed the nearest Si's coupling by about 20%, and a weaker one by over a factor of two. Each PAW file was tested on a few small radicals or free ions, against all-electron X2C in PySCF in the same functional, with the coupling's operator by our own code. Each isotope below has VASP's error in a for the worst test with s-like spin, and for the worst with pure p or d spin, whose a comes from polarisation alone, where there was such a test. Those errors are percentages of the all-electron HSE06 value, and a positive one lies on the side away from zero. With p or d spin, much of r²SCAN's and PBEsol's difference from HSE06 in a is this error in the core's treatment, so b and the atoms' spins compare the functionals more fairly. The field gradients weren't tested in that way. Quadrupole couplings of B, Zn, Ga, Ge and In may be somewhat off. Searching 61 defects again, with three times the random moves, found a lower state at 7 of their 183 stable charges (4%).", "definitions": "Couplings are for H = S·A·I, with the state's whole spin S, and include the sign of the isotope's magnetic moment. The isotropic part a is the contact term. The axial part b is half of the dipolar principal value of largest size, so an axial tensor has a + 2b along its axis and a − b across it. At g = 2, 28.0 MHz splits a line by 1 mT. Vzz is the electric field gradient's principal value of largest size, and η is |Vxx − Vyy|/|Vzz|. In the methods other than HSE06, b and Vzz are from the principal values whose axes lie nearest to HSE06's. An atom's spin is the net spin, in electrons, of all the space that is nearer to it than to any other atom, so a vacancy's is shared among its neighbours. The parts by angular momentum are those within its PAW sphere, which misses much of a diffuse orbital and can take in some of a neighbour's. Places are in Å from the defect's middle. They and the axes are in the Cartesian frame of the primitive cell below. A small v is a vacancy.", "notes": ["A small a of Zr is rough, and wasn't used in finding the point group. The couplings were calculated with VASP's fine grid doubled. "], "structure_in_HSE06": {"in_words": "One Si lies between the sites, with 2 O at 1.71 to 1.73 Å. One Zr lies on a 6-fold site of Y, with 6 O at 1.95 to 2.25 Å. A 6-fold site of Y is empty, 1.11 Å from the Si and 3.55 Å from the Zr. Those two atoms are 4.03 Å apart.", "atoms_as_element_x_y_z_spin": ["Si 1.40 0.34 -0.64 0.55", "Zr -1.88 -0.18 1.65 0.00", "O 2.14 0.71 -2.14 0.05", "O 2.06 -1.13 -0.03 0.06", "O -0.76 1.36 1.19 0.01", "O -1.08 -1.67 0.48 0.02", "O -3.22 0.72 0.25 0.00", "O -0.53 -1.11 3.10 0.00", "O -3.31 -1.51 2.68 0.00", "O -2.91 1.25 3.05 0.00", "O -0.54 -1.71 -2.87 0.01", "O -0.96 1.54 -2.44 0.03", "Y 3.49 2.49 -1.29 0.05", "Y 3.46 -0.06 1.61 0.08"]}, "spin_on_all_atoms_by_element": {"HSE06": {"O": 0.29, "Si": 0.55, "Y": 0.16, "Zr": 0.0}, "DD-PBE0": {"O": 0.29, "Si": 0.55, "Y": 0.16, "Zr": 0.0}, "r²SCAN": {"O": 0.29, "Si": 0.54, "Y": 0.17, "Zr": 0.0}, "PBEsol": {"O": 0.3, "Si": 0.5, "Y": 0.2, "Zr": 0.0}}, "isotopes": {"²⁹Si": {"I": "1/2", "γ/2π_MHz/T": -8.465, "natural_abundance_percent": 4.6832, "tests_on_radicals": {"with s-like spin": {"all_electron_a_in_HSE06_MHz": -416, "VASP's_error_percent": {"HSE06": 1, "r²SCAN": -5, "PBEsol": 2}}, "with pure p spin": {"all_electron_a_in_HSE06_MHz": -145, "VASP's_error_percent": {"HSE06": 3, "r²SCAN": -15, "PBEsol": 8}}, "VASP's_error_in_b_in_HSE06_percent": -1}}, "⁹¹Zr": {"I": "5/2", "γ/2π_MHz/T": -3.975, "Q_barn": -0.176, "natural_abundance_percent": 11.22, "tests_on_radicals": {"with pure d spin": {"all_electron_a_in_HSE06_MHz": 241, "VASP's_error_percent": {"HSE06": 16, "r²SCAN": 58}}, "with s-like spin": {"all_electron_a_in_HSE06_MHz": -255, "VASP's_error_percent": {"HSE06": -12, "r²SCAN": -9, "PBEsol": -10}}, "VASP's_error_in_b_in_HSE06_percent": 0}}, "¹⁷O": {"I": "5/2", "γ/2π_MHz/T": -5.774, "Q_barn": -0.0256, "natural_abundance_percent": 0.038, "tests_on_radicals": {"with s-like spin": {"all_electron_a_in_HSE06_MHz": -275, "VASP's_error_percent": {"HSE06": 3, "r²SCAN": 15, "PBEsol": 6}}, "with pure p spin": {"all_electron_a_in_HSE06_MHz": -58.8, "VASP's_error_percent": {"HSE06": 5, "r²SCAN": 69, "PBEsol": 19}}, "VASP's_error_in_b_in_HSE06_percent": 2}}, "⁸⁹Y": {"I": "1/2", "γ/2π_MHz/T": -2.095, "natural_abundance_percent": 100.0, "tests_on_radicals": {"with pure d spin": "none", "with s-like spin": {"all_electron_a_in_HSE06_MHz": -782, "VASP's_error_percent": {"HSE06": 3, "r²SCAN": 4, "PBEsol": 3}}, "VASP's_error_in_b_in_HSE06_percent": 8}}}, "about_the_shells": "No symmetry was imposed on the runs. The approximate point group has those of the crystal's operations that keep the nearby atoms within 0.07 Å (0.2 Å in a flexible network, if its bonds match), and the main spins and their couplings within 15%, in HSE06 or on a mesh if one was run. Spins and tensors are averaged over it, since the supercell and its k-point often have less symmetry than the defect. Where they split like nuclei by more than that, the group found is too low. A shell is the nuclei of one element that lie about as far from the defect's middle and whose principal values match within about 5% of the largest, by symmetry or by chance. Its values are their mean, and its place, neighbours and axis are those of one of them. Only the defect's own atoms, those with the most spin and the most strongly coupled are given, and none that lies nearly as close to the defect's image in the next cell. The values are for one frozen structure, whose spin can be gathered on fewer atoms than ESR finds. A real centre that hops or tunnels between like distortions shows their average, and one on another of the host's sites may differ.", "approximate_point_group": "C1", "shells": [{"nucleus": "²⁹Si", "count": 1, "role": "the defect's own and the one with the most spin in HSE06", "place_Å": "1.40 0.34 -0.64", "neighbours": "2 O at 1.71 to 1.73 Å", "spin_on_each_atom": {"HSE06": 0.549, "DD-PBE0": 0.552, "r²SCAN": 0.543, "PBEsol": 0.503}, "spin_in_its_sphere_in_HSE06": {"s": 0.04, "p": 0.179, "d": 0.005}, "isotropic_a_MHz": {"HSE06": -337, "DD-PBE0": -339, "r²SCAN": -391, "PBEsol": -315}, "axial_b_MHz": {"HSE06": -67.6, "DD-PBE0": -68.0, "r²SCAN": -67.6, "PBEsol": -60.1}, "principal_values_in_HSE06_MHz": [-472, -275, -263], "axis_of_b_in_HSE06": "0.89 0.33 0.31"}, {"nucleus": "⁹¹Zr", "count": 1, "role": "the defect's own", "place_Å": "-1.88 -0.18 1.65", "from_the_nearest_atom_with_the_most_spin_Å": 4.03, "neighbours": "6 O at 1.95 to 2.25 Å", "spin_on_each_atom": {"HSE06": -0.001, "DD-PBE0": -0.001, "r²SCAN": -0.001, "PBEsol": 0.0}, "isotropic_a_MHz": {"HSE06": 0.84, "DD-PBE0": 0.86, "r²SCAN": 0.99, "PBEsol": 0.85}, "axial_b_MHz": {"HSE06": -0.06, "DD-PBE0": -0.06, "r²SCAN": -0.04, "PBEsol": -0.08}, "principal_values_in_HSE06_MHz": [0.95, 0.86, 0.72], "axis_of_b_in_HSE06": "0.86 0.15 -0.49", "quadrupole_coupling_eQVzz/h_MHz": {"HSE06": 45.8, "DD-PBE0": 45.9, "r²SCAN": 45.0, "PBEsol": 45.2}, "η_in_HSE06": 0.92}, {"nucleus": "¹⁷O", "count": 1, "place_Å": "2.06 -1.13 -0.03", "from_the_nearest_atom_with_the_most_spin_Å": 1.73, "neighbours": "1 Si at 1.73 Å and 3 Y at 2.32 to 2.44 Å", "spin_on_each_atom": {"HSE06": 0.062, "DD-PBE0": 0.062, "r²SCAN": 0.063, "PBEsol": 0.06}, "spin_in_its_sphere_in_HSE06": {"s": 0.002, "p": 0.035}, "isotropic_a_MHz": {"HSE06": -15.4, "DD-PBE0": -15.7, "r²SCAN": -23.4, "PBEsol": -10.5}, "core's_part_of_a_in_HSE06_MHz": 6.22, "axial_b_MHz": {"HSE06": -7.53, "DD-PBE0": -7.61, "r²SCAN": -7.24, "PBEsol": -7.06}, "principal_values_in_HSE06_MHz": [-30.5, -9.38, -6.32], "axis_of_b_in_HSE06": "0.88 0.32 0.36", "quadrupole_coupling_eQVzz/h_MHz": {"HSE06": -2.31, "DD-PBE0": -2.31, "r²SCAN": -2.22, "PBEsol": -2.1}, "η_in_HSE06": 0.18}, {"nucleus": "¹⁷O", "count": 1, "place_Å": "2.14 0.71 -2.14", "from_the_nearest_atom_with_the_most_spin_Å": 1.71, "neighbours": "1 Si at 1.71 Å and 3 Y at 2.27 to 2.47 Å", "spin_on_each_atom": {"HSE06": 0.052, "DD-PBE0": 0.052, "r²SCAN": 0.052, "PBEsol": 0.051}, "spin_in_its_sphere_in_HSE06": {"s": 0.001, "p": 0.028}, "isotropic_a_MHz": {"HSE06": -10.5, "DD-PBE0": -10.7, "r²SCAN": -17.1, "PBEsol": -7.69}, "core's_part_of_a_in_HSE06_MHz": 5.17, "axial_b_MHz": {"HSE06": -7.18, "DD-PBE0": -7.27, "r²SCAN": -6.89, "PBEsol": -6.41}, "principal_values_in_HSE06_MHz": [-24.8, -4.65, -1.94], "axis_of_b_in_HSE06": "0.90 0.35 0.27", "quadrupole_coupling_eQVzz/h_MHz": {"HSE06": -1.93, "DD-PBE0": -1.94, "r²SCAN": -1.82, "PBEsol": -1.7}, "η_in_HSE06": 0.21}, {"nucleus": "¹⁷O", "count": 1, "place_Å": "-0.96 1.54 -2.44", "from_the_nearest_atom_with_the_most_spin_Å": 3.2, "neighbours": "3 Y at 2.17 to 2.23 Å", "spin_on_each_atom": {"HSE06": 0.033, "DD-PBE0": 0.033, "r²SCAN": 0.033, "PBEsol": 0.034}, "spin_in_its_sphere_in_HSE06": {"s": 0.002, "p": 0.014}, "isotropic_a_MHz": {"HSE06": -15.1, "DD-PBE0": -15.2, "r²SCAN": -16.9, "PBEsol": -14.4}, "core's_part_of_a_in_HSE06_MHz": 2.22, "axial_b_MHz": {"HSE06": -3.12, "DD-PBE0": -3.16, "r²SCAN": -3.4, "PBEsol": -2.92}, "principal_values_in_HSE06_MHz": [-21.3, -12.1, -11.8], "axis_of_b_in_HSE06": "0.55 -0.56 0.62", "quadrupole_coupling_eQVzz/h_MHz": {"HSE06": -0.94, "DD-PBE0": -0.95, "r²SCAN": -0.96, "PBEsol": -0.84}, "η_in_HSE06": 0.33}, {"nucleus": "¹⁷O", "count": 1, "place_Å": "4.64 1.36 0.26", "from_the_nearest_atom_with_the_most_spin_Å": 3.51, "neighbours": "4 Y at 2.22 to 2.30 Å", "spin_on_each_atom": {"HSE06": 0.033, "DD-PBE0": 0.034, "r²SCAN": 0.033, "PBEsol": 0.033}, "spin_in_its_sphere_in_HSE06": {"s": 0.001, "p": 0.01}, "isotropic_a_MHz": {"HSE06": -9.17, "DD-PBE0": -9.36, "r²SCAN": -10.7, "PBEsol": -7.23}, "core's_part_of_a_in_HSE06_MHz": 1.62, "axial_b_MHz": {"HSE06": -2.37, "DD-PBE0": -2.41, "r²SCAN": -2.64, "PBEsol": -2.28}, "principal_values_in_HSE06_MHz": [-13.9, -6.89, -6.71], "axis_of_b_in_HSE06": "0.97 0.19 0.16", "quadrupole_coupling_eQVzz/h_MHz": {"HSE06": -0.73, "DD-PBE0": -0.74, "r²SCAN": -0.8, "PBEsol": -0.7}, "η_in_HSE06": 0.18}, {"nucleus": "¹⁷O", "count": 1, "place_Å": "-1.08 -1.67 0.48", "from_the_nearest_atom_with_the_most_spin_Å": 3.38, "neighbours": "1 Zr at 2.05 Å and 2 Y at 2.25 to 2.26 Å", "spin_on_each_atom": {"HSE06": 0.022, "DD-PBE0": 0.022, "r²SCAN": 0.022, "PBEsol": 0.021}, "spin_in_its_sphere_in_HSE06": {"s": 0.001, "p": 0.006}, "isotropic_a_MHz": {"HSE06": -9.32, "DD-PBE0": -9.41, "r²SCAN": -10.5, "PBEsol": -8.75}, "core's_part_of_a_in_HSE06_MHz": 0.96, "axial_b_MHz": {"HSE06": -1.48, "DD-PBE0": -1.5, "r²SCAN": -1.66, "PBEsol": -1.3}, "principal_values_in_HSE06_MHz": [-12.3, -7.89, -7.79], "axis_of_b_in_HSE06": "0.47 0.76 -0.45", "quadrupole_coupling_eQVzz/h_MHz": {"HSE06": 0.87, "DD-PBE0": 0.86, "r²SCAN": 0.77, "PBEsol": 0.72}, "η_in_HSE06": 0.93}, {"nucleus": "⁸⁹Y", "count": 1, "place_Å": "3.46 -0.06 1.61", "from_the_nearest_atom_with_the_most_spin_Å": 3.08, "neighbours": "6 O at 2.26 to 2.41 Å", "spin_on_each_atom": {"HSE06": 0.08, "DD-PBE0": 0.079, "r²SCAN": 0.083, "PBEsol": 0.089}, "spin_in_its_sphere_in_HSE06": {"s": 0.003, "p": 0.009, "d": 0.059, "f": 0.004}, "isotropic_a_MHz": {"HSE06": -8.1, "DD-PBE0": -8.25, "r²SCAN": -7.06, "PBEsol": -8.48}, "axial_b_MHz": {"HSE06": -1.18, "DD-PBE0": -1.21, "r²SCAN": -1.12, "PBEsol": -1.18}, "principal_values_in_HSE06_MHz": [-10.5, -7.34, -6.49], "axis_of_b_in_HSE06": "-0.45 0.77 -0.45"}], "agreement_between_methods": {"about": "Each is against HSE06. The overlap is 1 − Σ|s − s′|/Σ(|s| + |s′|) over all atoms, and is 1 where their spins are the same. The counts and the mean are over the shells above that have a principal value of 5 MHz or more in HSE06, and the mean is of the changes' sizes, in the principal value whose axis lies nearest to that of HSE06's largest. DD-PBE0 has nearly HSE06's share of exact exchange in this host, so their agreement is little test.", "DD-PBE0": {"overlap_of_the_atoms'_spins": 1.0, "shells_with_the_same_sign_of_a": "7 of 7", "same_strongest_shell": true, "mean_change_in_the_largest_principal_value_percent": 1}, "r²SCAN": {"overlap_of_the_atoms'_spins": 0.99, "shells_with_the_same_sign_of_a": "7 of 7", "same_strongest_shell": true, "mean_change_in_the_largest_principal_value_percent": 16}, "PBEsol": {"overlap_of_the_atoms'_spins": 0.95, "shells_with_the_same_sign_of_a": "7 of 7", "same_strongest_shell": true, "mean_change_in_the_largest_principal_value_percent": 11}}, "host_crystal": {"space_group": "Ia-3", "primitive_cell_Å": ["5.3045 5.3045 5.3045", "5.3045 -5.3045 -5.3045", "-5.3045 5.3045 -5.3045"], "supercell_matrix": [[-1, 1, 0], [0, -1, 1], [1, 2, 1]], "nearest_image_Å": 15}, "run_times": ["a rough start in PBEsol or PBEsol+U, an HSE06 relaxation, and the couplings in HSE06 and then in the three other methods, in VASP (160 atoms): 8,666 s on 32 vCPUs (AMD EPYC)."]}